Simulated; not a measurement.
{"formula": "NaCr2Cl6", "space_group": "C2/m", "property": "band gap", "method": {"name": "HSE06, without phonons or spin–orbit coupling", "program": "dft", "known_error": "In our tests on 44 magnetic insulators of 3d metals, HSE06 missed the measured gap, mostly an edge of absorption, by 0.7 eV on average, and was usually too wide."}, "notes": ["The least direct gap is taken within one spin.", "HSE06 can hold up moments and open a false gap in a compound that is really a metal, as many with one d electron or a mixed valence are.", "Coordinates of k are in the reciprocal axes of the conventional cell.", "The remaining notes are on the crystal's structure and ground state.", "r²SCAN+U can choose the wrong magnetic order, or give one to a crystal that really has none.", "With a U, an order of the d orbitals can distort a crystal far more than it really does."], "caution": "The crystal's structure or ground state is in some doubt; see the notes after the results.", "values": {"band_gap_eV": 0.42, "gap_type": "indirect", "valence_top_at": "zone-boundary point k = (0, 0, 0.5)", "conduction_bottom_at": "zone-boundary point k = (0, 1, 0.5)", "least_direct_gap_eV": 0.56, "least_direct_gap_at": "zone-boundary point k = (0.5, 0.5, −0.5)", "sizes_of_the_largest_moments_within_atomic_spheres_μB": {"Cr": 3.16}}, "structure": {"cell": {"a": 6.178, "b": 11.111, "c": 6.081, "beta": 90.36}, "sites": [["Na", "2a", 0, 0, 0], ["Cr", "4h", 0, 0.3302, 0.5], ["Cl", "4i", 0.3555, 0, 0.7157], ["Cl", "8j", 0.1878, 0.1816, 0.272]], "relaxed_in": "r²SCAN+U (U = 1 eV on Cr)", "starting_structure": "a calculated one from the Alexandria database"}, "ground_state": {"method": "r²SCAN+U", "program": "dft", "energy_above_hull_meV_per_atom": 25, "band_gap_eV": 0.06, "magnetic_order": "ferromagnetic", "kind_of_order_is_decided_in_this_method": false}, "notes_on_the_results": {"notes": ["Both edges belong to the majority spin.", "The remaining notes are on the crystal's structure and ground state.", "The crystal's relaxation began in space group P-31m with 9 atoms in the primitive cell, and didn't keep that symmetry.", "The magnetic order is undecided, since the lowest states are too close to rank with confidence."]}, "run_times": {"this_property": ["HSE06 single point with band energies, 3 runs (9 atoms, 32 k-points, spin-polarised): from 31 s (bands at 5 k-points) to 59 s (bands at 7 k-points) on 16 vCPUs (Intel Xeon), summing to 2.1 min.", "PBEsol+U single point, 2 runs (9 atoms, 20 k-points, spin-polarised): 9 to 11 s each on 4 vCPUs (Intel Xeon).", "PBEsol+U search for the lowest filling of the orbitals (9 atoms, 20 k-points, spin-polarised, light settings): 45 s on 4 vCPUs (Intel Xeon).", "Together these used 39 vCPU-minutes."]}}